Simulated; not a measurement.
{"formula": "In2SnMoO8", "space_group": "Cmmm", "property": "elastic stiffness", "method": {"name": "r²SCAN, from the stresses under strains of about 1% with the atoms relaxed, at 0 K", "program": "dft", "known_error": "In our tests of r²SCAN on semiconductors and insulators without moments, the bulk modulus was typically 6% from the measured one (167 crystals), and the shear modulus 4%, mostly too high (57)."}, "notes": ["The constants are the independent ones, in Voigt's notation, with x along a and y in the plane of a and b.", "The first three moduli are a polycrystal's, as Hill's means of Reuss's and Voigt's bounds, and they give the sound speeds and the Debye temperature. The hydrostatic bulk modulus is a single crystal's, in the limit of zero pressure. The minimum conductivity is Cahill's estimate of what vibrations alone would carry in the same solid fully disordered, at high temperature, and isn't the crystal's.", "An elastically stable crystal can still have unstable vibrations.", "The values leave out spin–orbit coupling.", "The remaining notes are on the crystal's structure and ground state.", "The gap in r²SCAN is typically 20 to 30% too narrow, by our tests."], "caution": "Some of these results are doubtful; see the notes after them.", "values": {"bulk_modulus_GPa": 186, "shear_modulus_GPa": 77.7, "young_modulus_GPa": 205, "poisson_ratio": 0.32, "elastically_stable": true, "elastic_constants_GPa": {"C11": 445, "C12": 35.9, "C13": 158, "C22": 279, "C23": 117, "C33": 392, "C44": 59.4, "C55": 102, "C66": 28.4}, "density_g_per_cm3": 6.43, "hydrostatic_bulk_modulus_GPa": 178, "bulk_modulus_bounds_GPa": [178, 193], "shear_modulus_bounds_GPa": [63.8, 91.6], "universal_anisotropy_index": 2.3, "bulk_over_shear_modulus": 2.39, "young_moduli_along_x_y_z_GPa": [381, 244, 296], "linear_compressibilities_along_x_y_z_per_TPa": [1.65, 2.95, 1.01], "longitudinal_sound_speed_km_per_s": 6.71, "transverse_sound_speed_km_per_s": 3.48, "mean_sound_speed_km_per_s": 3.89, "debye_temperature_K": 502, "minimum_lattice_thermal_conductivity_W_per_m_K": 1.4}, "structure": {"cell": {"a": 6.675, "b": 6.934, "c": 6.384}, "sites": [["In", "4k", 0, 0, 0.2518], ["Sn", "2b", 0.5, 0, 0], ["Mo", "2c", 0.5, 0, 0.5], ["O", "4g", 0.2047, 0, 0], ["O", "4h", 0.2141, 0, 0.5], ["O", "8n", 0, 0.317, 0.2717]], "relaxed_in": "r²SCAN", "starting_structure": "a calculated one from the Alexandria database"}, "ground_state": {"method": "r²SCAN", "program": "dft", "energy_above_hull_meV_per_atom": 84, "magnetic_order": "none"}, "notes_on_the_results": {"notes": ["The crystal is so anisotropic that its polycrystal's shear modulus, and what follows from that, is only a rough guide."]}, "run_times": {"this_property": ["r²SCAN relaxation in a fixed cell for the elastic constants, 7 runs (12 atoms, 144 k-points): from 3 s (1 step) to 18 s (5 steps) on 16 vCPUs, summing to 79 s."]}}